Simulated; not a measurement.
{"formula": "Y2MgTe4", "space_group": "C2/m", "property": "Seebeck coefficient against doping and temperature", "of": {"carriers": "holes"}, "method": {"name": "Boltzmann equation at a constant relaxation time, on HSE06's bands with spin–orbit coupling, as our own script fitted them to its levels and r²SCAN's", "program": "The DFT code and BoltzTraP2 26.3.1", "known_error": "In our tests on 16 doped crystals with gaps under 1 eV in r²SCAN, it missed 66 measured coefficients by 20 μV/K in the median, and nine in ten by under 70."}, "notes": ["Each mass is that of one parabolic band with as many holes and the same conductivity or Seebeck coefficient.", "The values without an axis are for grains of all orientations side by side. In so low a symmetry the axes are the conductivity's principal ones, which are found anew at each doping and temperature.", "While one sign of carrier conducts, the coefficient depends on how the relaxation time changes with energy, and not on its length. The second set of values has scattering in proportion to the density of states, which in doped crystals missed measurements by more, nearly always falling short, and sometimes had the wrong sign.", "Doping only moves the Fermi level in the static crystal's bands, which is crude at 10²¹ per cm³. Phonon drag and polarons are left out, and whether the crystal can be so doped or so heated isn't calculated.", "The remaining notes are on the crystal's structure and ground state.", "The gap in r²SCAN+rVV10 is typically 20 to 30% too narrow, by our tests.", "With spin–orbit coupling a gap in r²SCAN+rVV10 is usually too narrow, so it needn't be nearer the real one than the gap without."], "structure": {"cell": {"a": 15.713, "b": 4.3, "c": 7.508, "beta": 118.04}, "sites": [["Y", "4i", 0.2622, 0, 0.2751], ["Mg", "2a", 0, 0, 0], ["Te", "4i", 0.1145, 0, 0.4374], ["Te", "4i", 0.3733, 0, 0.0292]], "relaxed_in": "r²SCAN+rVV10", "starting_structure": "a calculated one from the Alexandria database"}, "values": {"net_doping_per_cm3": [1e+18, 1e+19, 1e+20, 1e+21], "seebeck_coefficient_microvolt_per_K": {"300 K": [403, 222, 105, 30], "600 K": [541, 348, 180, 57], "900 K": [610, 416, 231, 81]}, "seebeck_coefficient_with_scattering_by_density_of_states_microvolt_per_K": {"300 K": [317, 137, 49, 13], "600 K": [438, 247, 102, 27], "900 K": [514, 320, 150, 41]}, "seebeck_coefficient_by_axis_microvolt_per_K": {"best conducting": {"300 K": [392, 209, 93, 33], "600 K": [521, 328, 171, 63], "900 K": [601, 409, 234, 88]}, "second": {"300 K": [416, 234, 108, 30], "600 K": [549, 355, 174, 58], "900 K": [605, 407, 247, 82]}, "third": {"300 K": [407, 229, 115, 24], "600 K": [557, 364, 194, 48], "900 K": [624, 434, 213, 70]}}, "conductivity_over_relaxation_time_1e18_per_ohm_m_s": {"300 K": [0.058, 0.55, 4.7, 41], "600 K": [0.05, 0.49, 4.6, 39], "900 K": [0.046, 0.46, 4.4, 38]}, "conductivity_over_relaxation_time_by_axis_1e18_per_ohm_m_s": {"best conducting": {"300 K": [0.074, 0.69, 5.1, 47], "600 K": [0.056, 0.55, 4.8, 46], "900 K": [0.048, 0.47, 4.6, 44]}, "second": {"300 K": [0.051, 0.5, 4.8, 43], "600 K": [0.048, 0.48, 4.7, 42], "900 K": [0.046, 0.45, 4.5, 40]}, "third": {"300 K": [0.048, 0.45, 4.3, 32], "600 K": [0.044, 0.44, 4.4, 31], "900 K": [0.045, 0.45, 4.3, 30]}}, "undoped_seebeck_coefficient_microvolt_per_K": {"600 K": -59, "900 K": -36}, "undoped_seebeck_coefficient_with_scattering_by_density_of_states_microvolt_per_K": {"600 K": 668, "900 K": 439}, "undoped_seebeck_coefficient_by_axis_microvolt_per_K": {"best conducting": {"600 K": -470, "900 K": -325}, "second": {"600 K": -53, "900 K": -11}, "third": {"600 K": 746, "900 K": 595}}, "undoped_conductivity_over_relaxation_time_1e18_per_ohm_m_s": {"600 K": 3.3e-05, "900 K": 0.0039}, "undoped_conductivity_over_relaxation_time_by_axis_1e18_per_ohm_m_s": {"best conducting": {"600 K": 4.3e-05, "900 K": 0.0054}, "second": {"600 K": 3.5e-05, "900 K": 0.0039}, "third": {"600 K": 2.2e-05, "900 K": 0.0023}}, "undoped_carriers_of_each_sign_per_cm3": {"600 K": 330000000000000.0, "900 K": 4.3e+16}, "fermi_level_below_the_valence_band_top_eV": {"300 K": [-0.05, 0.02, 0.13, 0.4], "600 K": [-0.17, -0.05, 0.1, 0.4], "900 K": [-0.33, -0.15, 0.05, 0.38]}, "conductivity_mass_in_electron_masses": {"300 K": [0.49, 0.52, 0.6, 0.69], "600 K": [0.57, 0.58, 0.61, 0.71], "900 K": [0.61, 0.61, 0.63, 0.74]}, "seebeck_mass_in_electron_masses": {"300 K": [0.49, 0.54, 0.82, 0.99], "600 K": [0.72, 0.74, 0.86, 0.97], "900 K": [0.84, 0.85, 0.9, 0.94]}, "highest_power_factor_over_relaxation_time_1e10_W_per_m_K2_s": {"300 K": 5.5, "600 K": 18, "900 K": 31}, "doping_at_that_power_factor_per_cm3": {"300 K": 2e+20, "600 K": 3e+20, "900 K": 4e+20}, "seebeck_coefficient_at_that_power_factor_microvolt_per_K": {"300 K": 80, "600 K": 114, "900 K": 136}, "with_a_coefficient_of_at_least_100_microvolt_per_K": {"highest_power_factor_over_relaxation_time_1e10_W_per_m_K2_s": {"300 K": 5.3}, "doping_at_that_power_factor_per_cm3": {"300 K": 1e+20}, "seebeck_coefficient_at_that_power_factor_microvolt_per_K": {"300 K": 100}}, "gap_of_these_bands_eV": 1.25}, "ground_state": {"method": "r²SCAN+rVV10", "program": "dft", "energy_above_hull_meV_per_atom": 14, "magnetic_order": "none"}, "notes_on_the_results": {"notes": ["The bands are r²SCAN's, corrected by a fit to HSE06's own levels at 50 k-points. Near the edges the fit misses a point that is left out of it by about 4 meV, on average.", "The bands have a gap of 1.25 eV, against a gap of 1.00 eV in r²SCAN with spin–orbit coupling.", "Within 0.3 eV of their top, the valence bands have maxima at Γ (one valley) and at Γ (one valley, 0.10 eV lower).", "The sums count the calculated bands' states within 1.2 eV of the band edges, with BoltzTraP2's limit on the Fermi function's argument (fd._FD_XMAX) set to 60. For the second set, our script finds the mean squared velocity at each energy in bins of 0.005 meV, on up to eight randomly shifted k-meshes.", "BoltzTraP2 interpolated the bands from 503 k-points that symmetry leaves distinct, and misses further points near the edges by about 1 meV. As a check, the sums were repeated with those further points in the interpolation, with other random shifts. That changes the given tables of Seebeck coefficients and conductivities by 2% or less, with a coefficient's size taken as at least 86 μV/K and at most 500.", "The undoped values hang on the gap, and the coefficient above all on the assumption that electrons and holes have the same relaxation time. At 600 and 900 K the two sets disagree even in its sign, so the bands alone don't settle it. At 600 and 900 K they hold only for a perfect crystal, since a real one's defects can outnumber so few carriers. At 300 K so few carriers cross the gap that they aren't given.", "The highest power factor is sought among the dopings of 10¹⁷ to 10²¹ per cm³ that give the coefficient the carriers' own sign, and leave the Fermi level within 0.5 eV of the gap. At 300 K its coefficient is under 100 μV/K in size, so the carriers' own conduction of heat would leave a poor thermoelectric."]}, "run_times": {"this_property": ["r²SCAN single point, 2 runs (7 atoms): 7 s (48 k-points) and 13 s (200 k-points) on 4 vCPUs (AMD EPYC).", "r²SCAN single point with band energies, 2 runs (7 atoms, 48 k-points): 8 s (bands at 13 k-points) and 18 s (bands at 91 k-points) on 4 vCPUs (AMD EPYC).", "r²SCAN+SOC single point with band energies, 8 runs (7 atoms, 48 k-points): from 8 s (bands at 9 k-points) to 35 s (bands at 130 k-points) on 16 vCPUs (Intel Xeon), summing to 2.8 min.", "Gaussian-process model of a hybrid's correction to the bands, 3 runs: 1 to 3 s each on 4 vCPUs (Intel Xeon), summing to 7 s.", "HSE06+SOC single point with band energies, 2 runs (7 atoms, 16 k-points, light settings): 84 s (bands at 24 k-points) and 94 s (bands at 19 k-points) on 16 vCPUs (Intel Xeon).", "BoltzTraP2, band interpolation and Boltzmann transport, 2 runs (7 atoms, 6 bands): 13 s (503 irreducible k-points) and 13 s (539 irreducible k-points) on 4 vCPUs (Intel Xeon).", "BoltzTraP2, band interpolation and search for valleys (7 atoms, 6 bands, 503 irreducible k-points): 6 s on 4 vCPUs (Intel Xeon).", "Together these used 98 vCPU-minutes."]}}